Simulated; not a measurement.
{"guest": "Cu", "face": "Rh(111)", "about": "Cu in place of Rh, from the face inwards. That bears on whether it gathers at the face of a growing film of Rh, or is buried in it. The face was cut from the crystal with a = 3.81 Å. In r²SCAN+rVV10 a thinner clean slab has a lower magnetic state, which isn't used.", "method": "Plane-wave PAW DFT in VASP 6.6.1, with its usual datasets at 450 eV. rev-vdW-DF2 made the structures, from the proposals of the learned potential PET-MAD. RPBE, BEEF-vdW and r²SCAN+rVV10 are single points on those, with all lengths scaled to each one's own lattice. The face is an ideal one, in a small cell with no other defect, and energies are electronic unless they say otherwise. The slab is Rh54, 10.9 Å thick with its lowest 18 atoms held, in a cell of 0.56 nm² by 24.5 Å. Its k-mesh is 3×3 for structures and 4×4 shifted for energies, which are extrapolated from a Gaussian smearing of 0.2 eV, and have a dipole correction. The slab's runs have no spin, and each state was tested for a magnet from one start in rev-vdW-DF2. Against rev-vdW-DF2's, lengths are +1.2% in RPBE, +1.2% in BEEF-vdW, -0.3% in r²SCAN+rVV10. The guest is counted from solid Cu, and the atom that it replaces from solid Rh.", "search": "One Rh atom was replaced in each of 3 of its planes. At each site, PET-MAD relaxed 32 starts up to 1.5 Å off the site, and DFT the lowest one or two that stayed within 2.4 Å of it and left the other atoms on theirs. Any structure in which whole planes of the film had slid was set aside, even if lower, since these values are for the unfaulted film. The guest may be lower between the atoms, on top of the face, or where a neighbour has filled the site, none of which is sought here, and nor is any barrier.", "known_errors": ["Our check against measurements, mostly quoted ones, had only lone atoms in pure metals, with no halogen and only two on a lattice site. It added the interstitials' zero-point energies. For the deepest H's energy against the enthalpy of solution in the bulk, in 14 cases (H), rev-vdW-DF2 was off by a mean 0.11 eV (24% of their mean size), and by 21% in the changes between them, which met our mark. The first figure is 42% in RPBE, 52% in BEEF-vdW and 23% in r²SCAN+rVV10. For the face's state against the deepest, beside the enthalpy of segregation, in 15 cases (C, S, Si and H), rev-vdW-DF2 was off by a mean 0.29 eV (23% of their mean size), and by 56% in the changes between them, which missed our mark. The first figure is 25% in RPBE, 25% in BEEF-vdW and 30% in r²SCAN+rVV10. Those on a lattice site were off by 0.70 eV (50%) and 0.75 eV (79%), against measurements that we had marked beforehand as weak.", "In random samples, the differences between a case's states and tops moved by a mean 0.01 eV (1% of their mean size) and at most 0.10 eV, in 174 cases, with two more k-points each way in rev-vdW-DF2. Lone atoms' formation energies then moved by a mean 0.01 eV (1% of their mean size) and at most 0.14 eV, in 171 cases. The Bader charges' grid wasn't tested.", "Our DFT code, a second code with its own datasets, differed on the energies between states and tops by a mean 0.02 eV (1% of their mean size) and at most 0.14 eV, in 122 cases, and in r²SCAN+rVV10 by a mean 0.02 eV (1% of their mean size) and at most 0.15 eV, in 122 cases. It didn't repeat the formation energies.", "On lattice sites, a larger slab moved those differences in rev-vdW-DF2 by a mean 0.11 eV (13% of their mean size) and at most 0.53 eV, in 18 cases, and the formation energies by a mean 0.09 eV (5% of their mean size) and at most 0.59 eV, in 20 cases.", "Between the atoms, a larger slab moved those differences in rev-vdW-DF2 by a mean 0.08 eV (4% of their mean size) and at most 0.37 eV, in 9 cases, and the formation energies by a mean 0.05 eV (4% of their mean size) and at most 0.20 eV, in 9 cases.", "With three times the starts, on the same potential, 1 of 119 states and 1 of 15 tops were new or over 0.05 eV lower."], "sites": [{"site_under_the_outermost_atoms_Å": 0.0, "the_guest_lies": "in the site", "formation_energy_eV": {"rev-vdW-DF2": -0.04, "RPBE": -0.04, "BEEF-vdW": -0.06, "r²SCAN+rVV10": -0.02, "range": "0.04 eV, of values near zero", "signs": "too near zero to tell"}, "energy_over_that_at_4.3_Å_eV": {"rev-vdW-DF2": -0.56, "RPBE": -0.49, "BEEF-vdW": -0.52, "r²SCAN+rVV10": -0.53, "range": "0.07 eV, 13% of their mean size", "signs": "agree"}, "in_rev-vdW-DF2": {"move_off_the_site_Å": 0.05, "height_over_the_clean_face's_outermost_atoms_Å": 0.05, "nearest_neighbours_Å": {"Rh": [2.69, 2.69, 2.69, 2.7, 2.7, 2.7, 2.7, 2.7, 2.7]}, "bader_charge_e": 0.15, "largest_move_of_a_film_atom_Å": 0.02, "it_and_its_neighbours_Å": "Cu 0.00 0.00 0.05; Rh 0.00 -1.54 -2.16; Rh -1.33 0.77 -2.16; Rh 1.33 0.77 -2.16; Rh 1.35 2.34 -0.01; Rh 2.70 0.00 -0.01; Rh -1.35 2.34 -0.01; Rh -2.70 -0.01 -0.01; Rh -1.35 -2.34 -0.01; Rh 1.35 -2.34 -0.01"}}, {"site_under_the_outermost_atoms_Å": 2.2, "the_guest_lies": "in the site", "formation_energy_eV": {"rev-vdW-DF2": 0.3, "RPBE": 0.25, "BEEF-vdW": 0.24, "r²SCAN+rVV10": 0.24, "range": "0.06 eV, 23% of their mean size", "signs": "agree"}, "energy_over_that_at_4.3_Å_eV": {"rev-vdW-DF2": -0.22, "RPBE": -0.21, "BEEF-vdW": -0.22, "r²SCAN+rVV10": -0.28, "range": "0.07 eV, 30% of their mean size", "signs": "agree"}, "in_rev-vdW-DF2": {"move_off_the_site_Å": 0.05, "height_over_the_clean_face's_outermost_atoms_Å": -2.2, "nearest_neighbours_Å": {"Rh": [2.65, 2.65, 2.65, 2.65, 2.65, 2.65, 2.69, 2.69, 2.69, 2.69, 2.69, 2.69]}, "bader_charge_e": 0.24, "largest_move_of_a_film_atom_Å": 0.04, "it_and_its_neighbours_Å": "Cu 0.00 0.00 -2.20; Rh 0.00 -1.56 -4.35; Rh -1.35 0.78 -4.35; Rh 1.35 0.78 -4.35; Rh -1.33 -0.77 -0.04; Rh 0.00 1.53 -0.04; Rh 1.33 -0.77 -0.04; Rh 1.35 -2.33 -2.16; Rh 1.34 2.33 -2.16; Rh 2.69 0.00 -2.16; Rh -1.35 -2.33 -2.16; Rh -1.34 2.33 -2.16; Rh -2.69 0.00 -2.16"}}, {"site_under_the_outermost_atoms_Å": 4.3, "the_guest_lies": "in the site", "formation_energy_eV": {"rev-vdW-DF2": 0.52, "RPBE": 0.46, "BEEF-vdW": 0.46, "r²SCAN+rVV10": 0.52, "range": "0.06 eV, 12% of their mean size", "signs": "agree"}, "in_rev-vdW-DF2": {"move_off_the_site_Å": 0.02, "height_over_the_clean_face's_outermost_atoms_Å": -4.35, "nearest_neighbours_Å": {"Rh": [2.69, 2.69, 2.69, 2.69, 2.69, 2.69, 2.69, 2.69, 2.69, 2.69, 2.69, 2.69]}, "bader_charge_e": 0.21, "largest_move_of_a_film_atom_Å": 0.01, "it_and_its_neighbours_Å": "Cu 0.00 0.00 -4.35; Rh -1.33 -0.77 -2.15; Rh 1.34 -0.77 -2.15; Rh 0.00 1.54 -2.15; Rh -1.35 0.78 -6.55; Rh 0.00 -1.55 -6.55; Rh 1.35 0.78 -6.55; Rh -1.35 -2.33 -4.35; Rh -2.69 0.00 -4.35; Rh 1.35 -2.33 -4.35; Rh 1.35 2.33 -4.35; Rh -1.35 2.33 -4.35; Rh 2.69 0.00 -4.35"}}], "run_times": ["rev-vdW-DF2 single points on a crystal at several volumes in VASP, 2 runs (1 atoms): 361 to 406 s each on 16 vCPUs (AMD EPYC).", "RPBE single points on a crystal at several volumes in VASP, 2 runs (1 atoms): 24 to 28 s each on 16 vCPUs (AMD EPYC, Intel Xeon).", "BEEF-vdW single points on a crystal at several volumes in VASP, 2 runs (1 atoms): 242 to 333 s each on 16 vCPUs (AMD EPYC, Intel Xeon).", "r²SCAN+rVV10 single points on a crystal at several volumes in VASP, 2 runs (1 atoms): 81 to 82 s each on 16 vCPUs (AMD EPYC).", "a search with the learned potential PET-MAD, 4 runs (54 atoms): 28 to 63 s each on 16 vCPUs (AMD EPYC, Intel Xeon).", "rev-vdW-DF2 relaxation of a slab in VASP, with the learned potential PET-MAD choosing the steps, 5 runs (54 atoms): 1,055 to 1,598 s each on 16 vCPUs (AMD EPYC, Intel Xeon).", "rev-vdW-DF2 single point on a slab in VASP, with Bader's charges by critic2, 4 runs (54 atoms): 626 to 1,159 s each on 16 vCPUs (AMD EPYC).", "RPBE, BEEF-vdW and r²SCAN+rVV10 single points on a slab in VASP, 4 runs (54 atoms): 2,144 to 7,842 s each on 16 vCPUs (AMD EPYC, Intel Xeon).", "rev-vdW-DF2 test for spin in VASP, 4 runs (54 atoms): 3,637 to 11,256 s each on 16 vCPUs (AMD EPYC)."]}